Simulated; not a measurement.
{"formula": "Ni2RuAl3", "space_group": "P4/mmm", "property": "plasma frequency and Fermi velocity", "method": {"name": "r²SCAN", "program": "The DFT code and BoltzTraP2 26.3.1", "known_error": "In our tests on 28 metals, its plasma frequencies missed the measured ones by 13% in the median and were mostly too high, most of all in the magnets Fe and FeSn, at 1.7 and 2.6 times the measured."}, "notes": ["BoltzTraP2 interpolated the bands from 266 irreducible k-points. The sums over the Fermi surface are at 300 K, without spin–orbit coupling. The plasma frequency is Drude's, unscreened. All electrons are taken to have one mean free path λ, which isn't calculated. Correlations that make electrons heavier are left out."], "values": {"plasma_frequency_eV": 5.19, "rms_fermi_velocity_1e5_m_per_s": 6.27, "resistivity_times_mean_free_path_1e-16_ohm_m2": 12.0, "lowest_plasma_frequency_eV": 3.68, "highest_plasma_frequency_eV": 5.8, "resistivity_times_mean_free_path_along_best_axis_1e-16_ohm_m2": 9.46, "resistivity_times_mean_free_path_along_worst_axis_1e-16_ohm_m2": 26.0}, "structure": {"cell": {"a": 2.969, "c": 8.393}, "sites": [["Ni", "2g", 0, 0, 0.3412], ["Ru", "1a", 0, 0, 0], ["Al", "1d", 0.5, 0.5, 0.5], ["Al", "2h", 0.5, 0.5, 0.1685]], "relaxed_in": "r²SCAN", "starting_structure": "a calculated one from the Alexandria database"}, "ground_state": {"method": "r²SCAN", "program": "dft", "energy_above_hull_meV_per_atom": 33, "magnetic_order": "none"}, "notes_on_the_results": {"notes": ["The plasma frequency is 5.80 eV in the ab plane and 3.68 along c, with a root mean square of 5.19. On their own k-mesh, these sums have 0.32 states per eV and atom at the Fermi level.", "The resistivity times λ is 9.46 × 10⁻¹⁶ Ω m² in the ab plane and 26.0 along c, with a harmonic mean of 12.0."]}, "run_times": {"this_property": ["r²SCAN single point with band energies, 3 runs (6 atoms, 588 k-points): from 9 s (bands at 105 k-points) to 13 s (bands at 320 k-points) on 4 vCPUs (AMD EPYC), summing to 33 s.", "BoltzTraP2, band interpolation and Boltzmann transport, 2 runs (6 atoms, 4 bands): 9 s (105 irreducible k-points) and 10 s (266 irreducible k-points) on 4 vCPUs (AMD EPYC).", "Together these used 3.5 vCPU-minutes."]}}